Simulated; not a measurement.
{"formula": "Mg4Pd3Ag", "space_group": "R-3m", "property": "optical response and colour of a metal", "method": {"name": "r²SCAN", "program": "dft", "known_error": "In our tests on 21 metals, its reflectance near 633 nm missed the measured one by 4 percentage points in the median, but by 19 to 28 in copper, TiN and AuAl₂, and in an earlier test by 38 in VN."}, "notes": ["The spectrum is that of independent particles, without local fields or spin–orbit coupling. The free electrons' damping isn't calculated, but taken as 0.1 eV. The transitions between bands are smeared by 0.1 eV, and their lifetimes, which would smooth peaks and dips, are left out.", "A reflectance is a flat surface's at normal incidence, and the colour is that of its mirror reflection in daylight. They and ε are means over polarisations. The film is free-standing and has that mean ε, and the sunlight is AM1.5G. The sphere is far smaller than the wavelength, and a value for a range is a mean over photon energy. The dip is the lowest clear local minimum from 390 to 750 nm, and its place is only rough.", "The lowest plasmon is taken as the first energy at which ε₁ rises through zero with an ε₂ under 2, or under 5 if that zero is sharp. The strongest peak of energy loss can lie far higher. Over 8 eV ε₁ often grazes zero, so the plasmon can be many eV wide, and another zero could have counted. Its energy hasn't been tested against measurement."], "structure": {"cell": {"a": 4.511, "c": 22.14}, "sites": [["Mg", "6c", 0, 0, 0.1222], ["Mg", "6c", 0, 0, 0.3724], ["Pd", "3a", 0, 0, 0], ["Pd", "6c", 0, 0, 0.2491], ["Ag", "3b", 0, 0, 0.5]], "relaxed_in": "r²SCAN", "starting_structure": "a calculated one from the Alexandria database"}, "values": {"unscreened_plasma_energy_of_free_electrons_eV": 7.75, "least_unscreened_plasma_energy_over_polarisations_eV": 7.58, "polarisation_of_plasmon_and_onset": "none, as they are those of the mean ε", "lowest_plasmon_eV": 14.15, "interband_onset_eV": null, "reflectance_percent": {"450 nm": 47, "550 nm": 66, "633 nm": 83, "650 nm": 86}, "permittivity_at_633_nm": {"ε1": -11, "ε2": 3.8}, "dip_in_reflectance": {"wavelength_nm": 460, "reflectance_percent": 46}, "interband_ε2": {"0.5 eV": 37, "0.75 eV": 9.6, "1 eV": 4.1, "1.25 eV": 2.5, "1.5 eV": 1.9, "2 eV": 3.3, "3 eV": 7.6, "5 eV": 2.9}, "plasmonic_quality_−ε1/ε2_at_633_nm": 2.8, "colour_CIELAB": {"L*": 86, "a*": 7, "b*": 17, "C*": 18}, "sunlight_absorbed_by_an_opaque_piece_percent": 19, "daylight_through_a_10_nm_film_percent": 53, "width_of_hyperbolic_range_eV": 0.0, "absorption_of_a_small_sphere_in_water_um2_per_um3": {"400 to 700 nm": 32, "700 to 1350 nm": 1.0}, "mean_interband_ε2_from_800_to_2500_nm": 7.6}, "ground_state": {"method": "r²SCAN", "program": "dft", "energy_above_hull_meV_per_atom": 7, "magnetic_order": "none"}, "notes_on_the_results": {"notes": ["The free electrons' plasma energy is 7.75 eV (7.8 across c and 7.6 along c). The mean ε₁ first rises through zero at 6.90 eV, but with an ε₂ of 2.1 that is too damped to count as a plasmon. With such a loss a zero counts only if its width is under a fifth of its energy, and this one's width is 3.88 eV. The lowest zero that is sharp, or has little loss, is the plasmon at 14.15 eV.", "Up to 8 eV, the mean ε₂ of the transitions between bands has a local peak of 8.4 at 2.9 eV. It is already over 1 at 0.3 eV, the lowest energy that is looked at, so no onset is given. A clear window, in which it stays under 1 just above the plasmon, is looked for only where the plasmon lies under 5 eV.", "Between 0.5 and 5 eV, a small sphere of it in water absorbs with its most prominent peak at 4.71 eV, where its cross-section for each volume is 123 μm² per μm³ and ε is −2.0 + 3.3i. The sphere's plasmon needs ε₁ near −3.5 and a small ε₂."]}, "run_times": {"this_property": ["r²SCAN single point with independent-particle optics (8 atoms, 500 k-points, 114 bands, k·p interpolation between the k-points): 55 s on 4 vCPUs (AMD EPYC)."]}}